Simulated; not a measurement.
{"formula": "NaMnVCl6", "space_group": "P-31c", "property": "refractive index and optical absorption", "method": {"name": "r²SCAN+U by independent particles, moved to HSE06's gap, without excitons, local fields, phonons or spin–orbit coupling", "program": "dft", "known_error": "We have no test on magnets, and in our tests on 54 other crystals with direct gaps over 1.2 eV, it missed the refractive index measured below the gap by 3% on average."}, "notes": ["In a magnet one shift for all transitions is crude, and those within an ion's own shell, which colour many such crystals, are missing.", "The onsets share the error of HSE06's gap. In our tests on 44 magnetic insulators of 3d metals, HSE06 missed the measured gap, mostly an edge of absorption, by 0.7 eV on average, and was usually too wide.", "The remaining notes are on the crystal's structure and ground state.", "In our tests on five chlorides and bromides, the gap in r²SCAN with a U was up to 1.5 eV too narrow.", "r²SCAN+U can choose the wrong magnetic order, or give one to a crystal that really has none."], "caution": "The crystal's structure or ground state is in some doubt; see the notes after the results.", "values": {"refractive_index_at_long_wavelengths": 1.8, "electronic_permittivity": 3.25, "refractive_index_at_589_nm": 1.86, "refractive_index_at_589_nm_by_polarisation": {"across c": 1.88, "along c": 1.82}, "birefringence_at_long_wavelengths": 0.045, "birefringence_at_589_nm": 0.065, "abbe_number": null, "onset_of_direct_absorption_at_1_per_μm_eV": 2.67, "onset_above_band_gap_eV": 0.17, "onset_of_direct_absorption_at_10_per_μm_eV": 3.73, "direct_absorption_at_589_nm_per_μm": 0, "efficiency_of_an_ideal_solar_cell_0.5_μm_thick_by_direct_absorption_percent": 7.4}, "structure": {"cell": {"a": 6.378, "c": 12.108}, "sites": [["Na", "2b", 0, 0, 0], ["Mn", "2c", "1/3", "2/3", 0.25], ["V", "2d", "2/3", "1/3", 0.25], ["Cl", "12i", 0.0167, 0.366, 0.6367]], "relaxed_in": "r²SCAN+U (U = 1.7 eV on Mn and 1 eV on V)", "starting_structure": "a calculated one from the Alexandria database"}, "ground_state": {"method": "r²SCAN+U", "program": "dft", "energy_above_hull_meV_per_atom": 0, "magnetic_order": "ferromagnetic", "kind_of_order_is_decided_in_this_method": false}, "notes_on_the_results": {"notes": ["Every transition is moved up by 1.25 eV, which makes the least direct gap 2.61 eV, as in HSE06. The band gap in HSE06 is 2.50 eV, and without phonons nothing is absorbed between the two.", "The transition across r²SCAN+U's least direct gap, at Γ, is forbidden or nearly so: its Kane energy 2|p|²/m is under 0.01 eV. No transition at that point up to 3.0 eV higher has a mean Kane energy of 1 eV.", "The polarisations' onsets lie close together: their spread, from where one reaches 1 per μm to where all do, is 0.02 eV.", "Up to 10 eV, the mean ε₂, smoothed by 0.1 eV, has 6 peaks, of which the lowest in energy and the most prominent are 0.56 at 3.0 eV, 0.64 at 4.6 eV, 3.5 at 6.7 eV and 2.4 at 8.0 eV.", "The mean index rises by 0.0819 from 656 to 486 nm, for an Abbe number of 10.5, which doesn't count, since the crystal absorbs at or near those wavelengths.", "Sunlight (AM1.5G) offers 6.2 mA/cm² above the band gap of 2.50 eV, of which a film 500 nm thick on a mirror, with no reflection at its front, absorbs 3.6 by direct transitions. With only the radiative loss of a perfect absorber with that gap, a film's efficiency would be 7.4%.", "The remaining notes are on the crystal's structure and ground state.", "The magnetic order is undecided, since the lowest states are too close to rank with confidence.", "The gap depends on the order: in r²SCAN+U and on the same k-points, another state, with opposed spins and no net moment, has a gap that is 0.09 eV wider."]}, "run_times": {"this_property": ["HSE06 single point with band energies (18 atoms, 32 k-points, bands at 3 k-points, spin-polarised): 3.2 min on 16 vCPUs (Intel Xeon).", "r²SCAN+U single point with independent-particle optics (18 atoms, 144 k-points, 185 bands, k·p interpolation between the k-points, spin-polarised): 73 s on 16 vCPUs (Intel Xeon).", "r²SCAN+U single point with independent-particle optics (18 atoms, 144 k-points, 1 k-point for the optics, 47 empty bands, spin-polarised): 92 s on 16 vCPUs (Intel Xeon).", "Together these used 95 vCPU-minutes."]}}